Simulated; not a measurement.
{"series": "The ions of Hf(OiPr)ₙ, in the gas", "what_changes": "the number of OiPr ligands, n", "about": "These values are gathered from the members' own records, and the series may have further members that aren't given here. A pair of members is compared in the methods that have both. The methods disagree on it if two put it in opposite orders, each by more than any stated margin, and it's otherwise too close to tell if one is within that margin. Signs are counted likewise. A percentage is null where the mean size is within the margin. Agreement between methods doesn't show that they're right.", "quantities": [{"quantity": "the vertical ionisation energy, in eV", "methods_and_checks": ["Single points in PySCF, in a triple-zeta basis with diffuse functions (quadruple zeta for CCSD(T)), on ωB97X-D3(BJ) structures, with a shared spin–orbit shift and, unless the value is vertical, zero-point energy. A member may never have been made. The check that follows covers only the members that are marked as within it. On 24 measured vertical ionisation energies of transition metals' compounds (d⁰ and d¹⁰ halides and oxides, metallocenes and two carbonyls), ωB97M-V is off by a mean of 0.22 eV (2.3%), which passes the limit of 5% that was set beforehand, as do its trends."], "members": [{"member": "Hf(OiPr)", "note": "In ωB97M-V, Hf(OiPr)⁺ at the neutral's structure is a mixture of spins (⟨S²⟩ is 0.16, against 0.00 for a pure singlet), and no energy is corrected for that.", "ωB97M-V": 6.14, "PBE0-D3(BJ)": 6.14, "r²SCAN-D4": 6.1, "B2GP-PLYP-D3(BJ)": 6.1, "CCSD(T)": 6.16}, {"member": "Hf(OiPr)2", "ωB97M-V": 6.54, "PBE0-D3(BJ)": 6.25, "r²SCAN-D4": 6.07, "B2GP-PLYP-D3(BJ)": 6.34}, {"member": "Hf(OiPr)3", "ωB97M-V": 6.01, "PBE0-D3(BJ)": 6.05, "r²SCAN-D4": 6.12, "B2GP-PLYP-D3(BJ)": 5.95}, {"member": "Hf(OiPr)4", "ωB97M-V": 9.37, "PBE0-D3(BJ)": 8.71, "r²SCAN-D4": 8.21, "B2GP-PLYP-D3(BJ)": 9.19}], "agreement": {"margin": 0.05, "all methods": {"on_each_member's_sign": {"agree": 4, "disagree": 0}, "on_each_pair's_order": {"agree": 3, "disagree": 0, "too_close_to_tell": 3}}, "PBE0-D3(BJ) against ωB97M-V": {"on_each_member's_sign": {"agree": 4, "disagree": 0}, "on_each_pair's_order": {"agree": 6, "disagree": 0}, "mean_difference": -0.227, "mean_absolute_difference_as_percent_of_the_mean_size": 3.5, "mean_absolute_difference_in_changes_between_members_as_percent_of_their_mean_size": 22.8}, "r²SCAN-D4 against ωB97M-V": {"on_each_member's_sign": {"agree": 4, "disagree": 0}, "on_each_pair's_order": {"agree": 3, "disagree": 0, "too_close_to_tell": 3}, "mean_difference": -0.39, "mean_absolute_difference_as_percent_of_the_mean_size": 6.3, "mean_absolute_difference_in_changes_between_members_as_percent_of_their_mean_size": 40.5}, "B2GP-PLYP-D3(BJ) against ωB97M-V": {"on_each_member's_sign": {"agree": 4, "disagree": 0}, "on_each_pair's_order": {"agree": 6, "disagree": 0}, "mean_difference": -0.12, "mean_absolute_difference_as_percent_of_the_mean_size": 1.7, "mean_absolute_difference_in_changes_between_members_as_percent_of_their_mean_size": 5.7}}}, {"quantity": "the adiabatic ionisation energy, in eV", "methods_and_checks": ["Single points in PySCF, in a triple-zeta basis with diffuse functions (quadruple zeta for CCSD(T)), on ωB97X-D3(BJ) structures, with a shared spin–orbit shift and, unless the value is vertical, zero-point energy. A member may never have been made. Each ion has the lowest form that any start reached. Other isomers weren't searched for, and may lie lower. The check that follows covers only the members that are marked as within it. On 23 measured adiabatic ionisation energies of transition metals' compounds (small oxides, carbonyls, Cp compounds and three monofluorides), ωB97M-V is off by a mean of 0.22 eV (2.9%), which passes the limit of 5% that was set beforehand, as do its trends."], "members": [{"member": "Hf(OiPr)", "ωB97M-V": 5.94, "PBE0-D3(BJ)": 5.96, "r²SCAN-D4": 5.93, "B2GP-PLYP-D3(BJ)": 5.84, "CCSD(T)": 5.92}, {"member": "Hf(OiPr)2", "ωB97M-V": 6.11, "PBE0-D3(BJ)": 5.78, "r²SCAN-D4": 5.54, "B2GP-PLYP-D3(BJ)": 5.93}, {"member": "Hf(OiPr)3", "ωB97M-V": 5.66, "PBE0-D3(BJ)": 5.67, "r²SCAN-D4": 5.7, "B2GP-PLYP-D3(BJ)": 5.62}, {"member": "Hf(OiPr)4", "note": "In r²SCAN-D4 the adiabatic ionisation energy is above the vertical one, by up to 0.10 eV in electronic energy, which a method's own lowest structures and states couldn't give. These are single points on ωB97X-D3(BJ)'s, so at least one of the two values is poor there.", "ωB97M-V": 8.69, "PBE0-D3(BJ)": 8.48, "r²SCAN-D4": 8.3, "B2GP-PLYP-D3(BJ)": 8.73}], "agreement": {"margin": 0.05, "all methods": {"on_each_member's_sign": {"agree": 4, "disagree": 0}, "on_each_pair's_order": {"agree": 4, "disagree": 2}}, "PBE0-D3(BJ) against ωB97M-V": {"on_each_member's_sign": {"agree": 4, "disagree": 0}, "on_each_pair's_order": {"agree": 5, "disagree": 1}, "mean_difference": -0.127, "mean_absolute_difference_as_percent_of_the_mean_size": 2.2, "mean_absolute_difference_in_changes_between_members_as_percent_of_their_mean_size": 13.7}, "r²SCAN-D4 against ωB97M-V": {"on_each_member's_sign": {"agree": 4, "disagree": 0}, "on_each_pair's_order": {"agree": 4, "disagree": 2}, "mean_difference": -0.232, "mean_absolute_difference_as_percent_of_the_mean_size": 3.8, "mean_absolute_difference_in_changes_between_members_as_percent_of_their_mean_size": 23.9}, "B2GP-PLYP-D3(BJ) against ωB97M-V": {"on_each_member's_sign": {"agree": 4, "disagree": 0}, "on_each_pair's_order": {"agree": 6, "disagree": 0}, "mean_difference": -0.07, "mean_absolute_difference_as_percent_of_the_mean_size": 1.4, "mean_absolute_difference_in_changes_between_members_as_percent_of_their_mean_size": 7.8}}}, {"quantity": "the adiabatic electron affinity, in eV", "methods_and_checks": ["Single points in PySCF, in a triple-zeta basis with diffuse functions (quadruple zeta for CCSD(T)), on ωB97X-D3(BJ) structures, with a shared spin–orbit shift and, unless the value is vertical, zero-point energy. A member may never have been made. Each ion has the lowest form that any start reached. Other isomers weren't searched for, and may lie lower. The check that follows covers only the members that are marked as within it. On 36 measured adiabatic electron affinities of transition metals' compounds (mostly oxides and carbonyls, with only two halides), ωB97M-V is off by a mean of 0.20 eV (9.8%), which passes the limit of 12% that was set beforehand, as do its trends."], "members": [{"member": "Hf(OiPr)", "note": "The lowest form found of Hf(OiPr)⁻ doesn't hold its electron in ωB97M-V."}, {"member": "Hf(OiPr)2", "ωB97M-V": 0.12, "PBE0-D3(BJ)": 0.25, "r²SCAN-D4": 0.47, "B2GP-PLYP-D3(BJ)": 0.11}, {"member": "Hf(OiPr)3", "ωB97M-V": 0.34, "PBE0-D3(BJ)": 0.27, "r²SCAN-D4": 0.23, "B2GP-PLYP-D3(BJ)": 0.35}, {"member": "Hf(OiPr)4", "note": "In ωB97M-V the anion lies above the neutral and a free electron, so it's at best metastable.", "ωB97M-V": -0.67, "PBE0-D3(BJ)": -0.68, "r²SCAN-D4": -0.56, "B2GP-PLYP-D3(BJ)": -0.73}], "agreement": {"margin": 0.05, "all methods": {"on_each_member's_sign": {"agree": 3, "disagree": 0}, "on_each_pair's_order": {"agree": 2, "disagree": 1}}, "PBE0-D3(BJ) against ωB97M-V": {"on_each_member's_sign": {"agree": 3, "disagree": 0}, "on_each_pair's_order": {"agree": 2, "disagree": 0, "too_close_to_tell": 1}, "mean_difference": 0.0167, "mean_absolute_difference_as_percent_of_the_mean_size": 18.6, "mean_absolute_difference_in_changes_between_members_as_percent_of_their_mean_size": 19.8}, "r²SCAN-D4 against ωB97M-V": {"on_each_member's_sign": {"agree": 3, "disagree": 0}, "on_each_pair's_order": {"agree": 2, "disagree": 1}, "mean_difference": 0.117, "mean_absolute_difference_as_percent_of_the_mean_size": 50.4, "mean_absolute_difference_in_changes_between_members_as_percent_of_their_mean_size": 45.5}, "B2GP-PLYP-D3(BJ) against ωB97M-V": {"on_each_member's_sign": {"agree": 3, "disagree": 0}, "on_each_pair's_order": {"agree": 3, "disagree": 0}, "mean_difference": -0.02, "mean_absolute_difference_as_percent_of_the_mean_size": 7.1, "mean_absolute_difference_in_changes_between_members_as_percent_of_their_mean_size": 6.9}}}, {"quantity": "the peak of the total cross section for ionisation by electrons, in Å²", "methods_and_checks": ["The binary-encounter-Bethe (BEB) model, on PySCF's Hartree–Fock orbitals with its threshold moved to DFT's ionisation energy, or on G₀W₀'s levels from ωB97X-D3(BJ). Both have core potentials beyond Ne. On 1 measured peak cross section of a transition metal's compound, BEB on Hartree–Fock's levels is off by 0.30 Å² (2.0%), but that is too few to judge."], "members": [{"member": "Hf(OiPr)", "BEB on Hartree–Fock's levels": 15.7, "BEB on G₀W₀'s levels": 17.3}, {"member": "Hf(OiPr)2", "BEB on Hartree–Fock's levels": 23.4, "BEB on G₀W₀'s levels": 26.8}, {"member": "Hf(OiPr)3", "BEB on Hartree–Fock's levels": 32.2, "BEB on G₀W₀'s levels": 37.2}, {"member": "Hf(OiPr)4", "BEB on Hartree–Fock's levels": 41.3, "BEB on G₀W₀'s levels": 47.2}], "agreement": {"BEB on G₀W₀'s levels against BEB on Hartree–Fock's levels": {"on_each_member's_sign": {"agree": 4, "disagree": 0}, "on_each_pair's_order": {"agree": 6, "disagree": 0}, "mean_difference": 3.98, "mean_absolute_difference_as_percent_of_the_mean_size": 14.1, "mean_absolute_difference_in_changes_between_members_as_percent_of_their_mean_size": 16.9}}}, {"quantity": "the mean static electronic polarisability, in Å³", "methods_and_checks": ["ωB97M-V without its VV10 term, in PySCF, with all electrons in x2c-TZVPPall and diffuse functions. The polarisability is the electronic part alone, from the dipole in small static fields. The check that follows covers only the members that are marked as within it. On 16 measured polarisabilities (of hydrides, halides, three metallocenes and OsO4), ωB97M-V is off by a mean of 0.31 Å³ (3.6%), which passes the limit of 6% that was set beforehand, as do its trends."], "members": [{"member": "Hf(OiPr)", "ωB97M-V": 19.8}, {"member": "Hf(OiPr)2", "ωB97M-V": 23.5}, {"member": "Hf(OiPr)3", "ωB97M-V": 26.8}, {"member": "Hf(OiPr)4", "ωB97M-V": 30.9}]}]}